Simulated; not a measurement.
{"formula": "La2Pt6As", "space_group": "C2/m", "property": "relaxed structure and formation energy", "method": {"name": "r²SCAN", "program": "our DFT code", "known_error": "On alloys and other crystals with few anions or none in our tests, it missed measured formation enthalpies by 0.05 eV per atom and volumes by 1.5% on average. Its competing phases and elements may have used any of our builds. Put on one zero, their energies agreed within 0.13 meV per atom in nine of ten, but about one magnetic run in fifty ended in another state."}, "notes": ["A learned potential took the relaxation's first steps, and DFT finished it. No distortion of lower symmetry was looked for, except any that an order of spins or orbitals brings, so the crystal may be unstable against one.", "The values with spin–orbit coupling rest on a further run, with no atom moved. All the others leave it out. In our tests on six compounds, our DFT code and VASP differed by 0.01 eV per atom on average in the coupling's effect on the formation energy.", "The hull is built from a list of measured and predicted phases of these elements, in the same method. Most of those were relaxed by a learned potential and then loosely by DFT, which in a few left the potential's cell as it was.", "In our tests the cohesive energies of 22 transition metals missed by 0.4 eV per atom on average, and a compound carries its elements' errors in proportion.", "The states at the Fermi level are averaged over about 0.1 eV.", "A label such as Pt1 counts that element's sites, in the structure's order.", "The formation energy is relative to double hcp La, fcc Pt and black As (not its usual form).", "Our list of phases has no other structure of this formula, so none was compared."], "values": {"formation_energy_eV_per_atom": -0.958, "energy_above_hull_meV_per_atom": 92, "cohesive_energy_eV_per_atom": 5.94, "band_gap_eV": 0.0, "states_at_fermi_level_per_eV_per_atom": 0.37, "unenhanced_sommerfeld_coefficient_mJ_per_K2_per_mol_of_atoms": 0.87, "density_g_per_cm3": 14.64, "volume_Å3_per_atom": 19.19, "magnetic_order": "none", "formation_energy_with_spin_orbit_eV_per_atom": -0.917, "band_gap_with_spin_orbit_eV": 0.0, "states_at_fermi_level_with_spin_orbit_per_eV_per_atom": 0.4, "dimensions_of_bonding": 3, "is_polar": false, "nearest_neighbours_Å": {"Pt–As": 2.51, "La–Pt": 3.0}, "neighbours": {"La": "11 Pt at 3.00 to 3.65 Å, 3 As (2 at 3.40 and 1 at 3.48 Å) and 3 La (1 at 3.72 and 2 at 3.84 Å)", "Pt1": "1 As at 2.51 Å, 7 Pt (2 at 2.77, 2 at 2.84 and 3 at 2.94 Å) and 3 La (2 at 3.00 and 1 at 3.32 Å)", "Pt2": "1 As at 2.58 Å, 6 Pt at 2.77 to 2.94 Å and 4 La at 3.00 to 3.65 Å", "As": "6 Pt (2 at 2.51 and 4 at 2.58 Å) and 6 La (4 at 3.40 and 2 at 3.48 Å) [AsPt₆La₆ icosahedron]"}, "lowest_mixture_of_other_formulas": [{"formula": "La2Pt8As", "space_group": "Amm2", "share_of_atoms": 0.704, "formation_energy_eV_per_atom": -0.944, "structure_is_by_analogy": true}, {"formula": "La7Pt16", "space_group": "I-42m", "share_of_atoms": 0.155, "formation_energy_eV_per_atom": -1.148, "structure_is_by_analogy": true}, {"formula": "LaPtAs", "space_group": "P6_3/mmc", "share_of_atoms": 0.141, "formation_energy_eV_per_atom": -1.473, "structure_is_by_analogy": true}], "energy_above_that_mixture_meV_per_atom": 92}, "structure": {"cell": {"a": 9.9, "b": 5.684, "c": 6.325, "beta": 103.93}, "sites": [["La", "4i", 0.3622, 0, 0.1545], ["Pt", "4i", 0.119, 0, 0.6911], ["Pt", "8j", 0.1407, 0.2531, 0.3145], ["As", "2a", 0, 0, 0]], "relaxed_in": "r²SCAN", "before_relaxation": {"source": "a calculated one from the Alexandria database", "space_group": "C2/m", "cell": {"a": 9.945, "b": 5.737, "c": 6.333, "beta": 103.48}, "sites": [["La", "4i", 0.3614, 0, 0.1544], ["Pt", "4i", 0.1202, 0, 0.691], ["Pt", "8j", 0.1394, 0.2549, 0.3142], ["As", "2a", 0, 0, 0]]}}, "notes_on_the_results": {"notes": ["Through its 3 As, La shares edges with 3 La, and corners with 9 La (La–As–La 112 to 180°). That count leaves out Pt.", "No lower state came from starting with parallel spins."]}, "run_times": {"relaxation_and_ground_state": ["The learned potential PET-MAD, first guess at the structure, which DFT may not use (9 atoms): 25 s on 4 vCPUs (AMD EPYC).", "Our DFT code, r²SCAN single point, 4 runs (9 atoms): from 13 s (180 k-points, light settings) to 27 s (180 k-points, spin-polarised, light settings) on 4 vCPUs (Intel Xeon), summing to 74 s.", "Our DFT code, r²SCAN single point (9 atoms, 540 k-points): 13 s on 16 vCPUs (AMD EPYC).", "Our DFT code, r²SCAN relaxation (9 atoms, 245 k-points, 7 steps): 17 s on 16 vCPUs (AMD EPYC).", "Our DFT code, r²SCAN single point with band energies (9 atoms, 288 k-points, bands at 375 k-points): 20 s on 16 vCPUs (AMD EPYC).", "Our DFT code, r²SCAN single point with density of states (9 atoms, 100 k-points, 800-point k-mesh for the density of states): 9 s on 16 vCPUs (AMD EPYC).", "Our DFT code, r²SCAN+SOC single point with density of states (9 atoms, 100 k-points, 800-point k-mesh for the density of states): 25 s on 16 vCPUs (AMD EPYC).", "Together these used 29 vCPU-minutes."]}}